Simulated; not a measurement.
{"formula": "YMgRhAg", "space_group": "F-43m", "property": "relaxed structure and formation energy", "method": {"name": "r²SCAN", "program": "dft", "known_error": "On alloys and other crystals with few anions or none in our tests, it missed measured formation enthalpies by 0.05 eV per atom and volumes by 1.5% on average. Its competing phases and elements may have used any of our builds. Put on one zero, their energies agreed within 0.13 meV per atom in nine of ten, but about one magnetic run in fifty ended in another state."}, "notes": ["A learned potential took the relaxation's first steps, and DFT finished it. No distortion of lower symmetry was looked for, except any that an order of spins or orbitals brings, so the crystal may be unstable against one.", "The hull is built from a list of measured and predicted phases of these elements, in the same method. Most of those were relaxed by a learned potential and then loosely by DFT, which in a few left the potential's cell as it was.", "In our tests the cohesive energies of 22 transition metals missed by 0.4 eV per atom on average, and a compound carries its elements' errors in proportion.", "The states at the Fermi level are averaged over about 0.1 eV.", "The formation energy is relative to hcp Y (ferromagnetic in r²SCAN, unlike the real metal; the moments lower that metal by about 40 meV per Y atom), hcp Mg, fcc Rh and fcc Ag.", "Our list of phases has no other structure of this formula, so none was compared."], "structure": {"cell": {"a": 6.754}, "sites": [["Y", "4a", 0, 0, 0], ["Mg", "4b", 0.5, 0.5, 0.5], ["Rh", "4c", 0.25, 0.25, 0.25], ["Ag", "4d", 0.75, 0.75, 0.75]], "relaxed_in": "r²SCAN", "before_relaxation": {"source": "a calculated one from the Alexandria database", "space_group": "F-43m", "cell": {"a": 6.806}, "sites": [["Y", "4a", 0, 0, 0], ["Mg", "4b", 0.5, 0.5, 0.5], ["Rh", "4c", 0.25, 0.25, 0.25], ["Ag", "4d", 0.75, 0.75, 0.75]]}}, "values": {"formation_energy_eV_per_atom": -0.447, "energy_above_hull_meV_per_atom": 95, "cohesive_energy_eV_per_atom": 3.98, "band_gap_eV": 0.0, "states_at_fermi_level_per_eV_per_atom": 0.63, "unenhanced_sommerfeld_coefficient_mJ_per_K2_per_mol_of_atoms": 1.49, "density_g_per_cm3": 6.99, "volume_Å3_per_atom": 19.25, "magnetic_order": "none", "dimensions_of_bonding": 3, "is_polar": false, "nearest_neighbours_Å": {"Mg–Rh": 2.92, "Y–Ag": 2.92, "Y–Rh": 2.92}, "neighbours": {"Y": "4 Rh at 2.92 Å, 4 Ag at 2.92 Å and 6 Mg at 3.38 Å", "Mg": "4 Rh at 2.92 Å, 4 Ag at 2.92 Å and 6 Y at 3.38 Å", "Rh": "4 Y at 2.92 Å, 4 Mg at 2.92 Å and 6 Ag at 3.38 Å", "Ag": "4 Y at 2.92 Å, 4 Mg at 2.92 Å and 6 Rh at 3.38 Å"}, "lowest_mixture_of_other_formulas": [{"formula": "MgAg", "space_group": "Pm-3m", "share_of_atoms": 0.5, "formation_energy_eV_per_atom": -0.211, "structure_is_from": "the Materials Project"}, {"formula": "YRh", "space_group": "Pm-3m", "share_of_atoms": 0.5, "formation_energy_eV_per_atom": -0.874, "structure_is_from": "the Materials Project"}], "energy_above_that_mixture_meV_per_atom": 95}, "notes_on_the_results": {"notes": ["No lower state came from starting with parallel or opposed spins."]}, "run_times": {"relaxation_and_ground_state": ["The learned potential PET-MAD, first guess at the structure, which DFT may not use (4 atoms): 10 s on 4 vCPUs (Intel Xeon).", "r²SCAN single point, 8 runs: from 5 s (4 atoms, 432 k-points, light settings) to 22 s (8 atoms, 256 k-points, spin-polarised, light settings) on 4 vCPUs (Intel Xeon), summing to 83 s.", "r²SCAN relaxation, 2 runs (4 atoms): 13 s (8×8×8 k-mesh, 4 steps) and 15 s (14×14×14 k-mesh, 2 steps) on 4 vCPUs (Intel Xeon).", "r²SCAN single point with band energies (4 atoms, 8×8×8 k-mesh, bands at 108 k-points): 12 s on 4 vCPUs (Intel Xeon).", "Together these used 8.9 vCPU-minutes."]}}